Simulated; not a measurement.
{"formula": "TmTaO4", "space_group": "P2/c", "property": "lattice thermal conductivity", "of": {"temperature_K": 300}, "method": {"name": "the phonons' Boltzmann equation with three-phonon, four-phonon and isotope scattering, and wave-like tunnelling between branches, on forces from r²SCAN", "program": "Our DFT code, phono3py 4.13 and FourPhonon 1.3, with our own scripts for the force constants", "known_error": "In our test of r²SCAN near 300 K on 44 crystals that are bonded in three dimensions, it lay typically 13% above single crystals' measured values and 50% above polycrystals', and one in ten was off by a factor of 2."}, "notes": ["The crystal is taken as perfectly ordered, and any mixing of its elements on one kind of site, as in a solid solution, would usually lower the conductivity, and greatly if their masses differ widely.", "The conductivity is a mean over directions, for the perfect lattice as it is at 0 K, whether or not that survives to this temperature.", "The force constants were fitted to the forces in 118 randomly displaced supercells, with Born charges found by perturbation theory in our DFT code with r²SCAN.", "The strongest bonds set the cubic forces' share, which says little of a loosely held atom.", "The carriers' medians are weighted by the heat that each mode carries, and that of the free path needn't be the product of the other two. These medians follow whichever modes still carry the heat, so more scattering can raise them.", "Branches are counted from the lowest at each wavevector.", "The phonons' mesh has 729 wavevectors, and a listed mode's share of the heat is that of all its equivalent wavevectors together. The modes nearest Γ also stand for the longer waves that the mesh misses, so their shares, and those of the lowest frequencies, depend on the mesh.", "Tunnelling between branches is in the conductivity, and is left out of the shares of the heat and of the medians.", "The 4f levels of Tm, which scatter phonons and hold heat in a real crystal, are left out.", "Wavevectors q are in the reciprocal axes of the conventional cell.", "Our tests of these vibrations against measurement had no crystal with a partly filled 4f shell in the core.", "The values leave out spin–orbit coupling.", "The remaining notes are on the crystal's structure and ground state.", "Tm is calculated as trivalent, with its 4f electrons held in the core, so their moment and levels are left out. Its PAW file is pslibrary's, regenerated with an added f projector that was set by agreement with VASP.", "Tm's empty 4f level may really lie below the conduction band, and narrow the gap.", "The gap in r²SCAN is usually too narrow, unless a real 4f level lies inside it.", "The ground state's values with spin–orbit coupling are our DFT code's without it, plus the changes that VASP finds in r²SCAN, since our DFT code can't add it with our PAW files that hold 4f electrons in the core."], "values": {"conductivity_W_per_m_K": 6.0, "conductivity_by_axis_W_per_m_K": {"a": 7.0, "b": 4.0, "c": 6.9}, "principal_conductivities_W_per_m_K": [4.0, 6.3, 7.8], "isotopically_pure_conductivity_W_per_m_K": 6.0, "conductivity_in_100_nm_grains_W_per_m_K": 4.4, "conductivity_by_axis_within_one_100_nm_grain_W_per_m_K": {"a": 4.8, "b": 3.2, "c": 5.0}, "frequency_below_which_heat_is_carried_in_100_nm_grains_cm-1": {"50%": 86, "90%": 379}, "percent_of_heat_by_the_lowest_three_branches_in_100_nm_grains": 58, "lattice_thermal_diffusivity_mm2_per_s": 2.3, "isochoric_heat_capacity_MJ_per_m3_K": 2.65, "heat_carriers": {"median_free_path_nm": 21, "median_speed_km_per_s": 2.7, "median_lifetime_ps": 7.8, "percent_of_heat_capacity_that_carries_half_the_heat": 1.5}, "frequency_below_which_heat_is_carried_cm-1": {"50%": 67, "90%": 310}, "percent_of_heat_by_frequency_cm-1": {"0 to 50": 35, "50 to 100": 34, "100 to 150": 12, "150 to 200": 4, "200 to 250": 2, "250 to 300": 2, "300 to 350": 2, "350 to 400": 2, "400 to 450": 2, "450 to 500": 1, "over 500": 4}, "percent_of_heat_by_branch": {"1": 17, "2": 28, "3": 24, "4": 2, "5": 2, "6": 3, "7 to 36": 23}, "modes_that_carry_the_most_heat": [{"branch": 3, "at": "q = (1/9, 0, 0)", "equivalent_wavevectors": 2, "frequency_cm-1": 44, "speed_km_per_s": 5.9, "lifetime_ps": 58, "percent_of_heat": 5.4}, {"branch": 3, "at": "q = (0, 0, 1/9)", "equivalent_wavevectors": 2, "frequency_cm-1": 42, "speed_km_per_s": 5.8, "lifetime_ps": 49, "percent_of_heat": 4.3}, {"branch": 2, "at": "q = (1/9, 0, 1/9)", "equivalent_wavevectors": 2, "frequency_cm-1": 35, "speed_km_per_s": 3.1, "lifetime_ps": 93, "percent_of_heat": 1.9}, {"branch": 2, "at": "q = (1/9, 0, −1/9)", "equivalent_wavevectors": 2, "frequency_cm-1": 31, "speed_km_per_s": 2.9, "lifetime_ps": 67, "percent_of_heat": 1.4}, {"branch": 2, "at": "q = (0, 0, 1/9)", "equivalent_wavevectors": 2, "frequency_cm-1": 19, "speed_km_per_s": 2.7, "lifetime_ps": 73, "percent_of_heat": 1.4}, {"branch": 3, "at": "q = (1/9, 0, −1/9)", "equivalent_wavevectors": 2, "frequency_cm-1": 51, "speed_km_per_s": 5.0, "lifetime_ps": 22, "percent_of_heat": 1.3}, {"branch": 3, "at": "q = (1/9, 1/9, 0)", "equivalent_wavevectors": 4, "frequency_cm-1": 52, "speed_km_per_s": 5.1, "lifetime_ps": 11, "percent_of_heat": 1.3}, {"branch": 3, "at": "q = (0, 1/9, 1/9)", "equivalent_wavevectors": 4, "frequency_cm-1": 49, "speed_km_per_s": 5.1, "lifetime_ps": 11, "percent_of_heat": 1.3}], "heat_capacity_weighted_anharmonic_linewidth_percent_of_frequency": 2.1, "cubic_forces_at_classical_thermal_displacements_percent_of_harmonic": 14, "four_phonon_percent_of_heat_carrying_phonons_scattering": 5, "tunnelling_percent_of_conductivity": 5}, "structure": {"cell": {"a": 5.058, "b": 5.388, "c": 5.244, "beta": 96.21}, "sites": [["Tm", "2e", 0, 0.2339, 0.25], ["Ta", "2f", 0.5, 0.6988, 0.25], ["O", "4g", 0.2485, 0.0793, 0.5942], ["O", "4g", 0.2647, 0.437, 0.9923]], "relaxed_in": "r²SCAN", "starting_structure": "a calculated one from the Materials Project"}, "ground_state": {"method": "r²SCAN", "program": "our DFT code", "energy_above_hull_meV_per_atom": 0, "magnetic_order_without_4f_moments": "none"}, "notes_on_the_results": {"notes": ["The direction of the lowest principal value lies along b.", "The conductivity would be 6% higher without four-phonon scattering, and 1% lower in the relaxation-time approximation.", "Our own correction for the longest sound waves, which phono3py's mesh samples poorly, gives 12% of the conductivity.", "The grains' walls are taken to scatter every phonon. The conductivity in grains includes 0.33 W/(m K) of tunnelling, which was calculated again with the walls' scattering added to the modes' widths. The values by axis within one grain include tunnelling.", "Tunnelling isn't calculated again for the mean values without four-phonon scattering and with one isotope of each element, but is held at 0.33 W/(m K).", "By the fitted force constants, the lowest optical mode at Γ is 103 cm⁻¹, moving the atoms mostly along b, with 51% of its kinetic energy on Tm, 36% on Ta and 13% on O; and the lowest mode of the waves that double the cell, at q = (0, 1/2, 0), is 62 cm⁻¹, with 53% of its kinetic energy on Tm and 40% on Ta. A mode can be low because its atoms are heavy, so these shares needn't show which atom is held most loosely.", "A separate calculation of its harmonic spectrum, by frozen waves, found no imaginary mode at its own wavevectors."]}, "run_times": {"this_property": ["Drawing of randomly displaced supercells: 1 s on 4 vCPUs (Intel Xeon).", "Our DFT code, r²SCAN single point, 32 runs: from 11 s (60 atoms, 2×2×2 k-mesh) to 20 s (60 atoms, 12 k-points) on 16 vCPUs, summing to 7.0 min.", "Our DFT code, r²SCAN single point, 90 runs: from 11 s (36 atoms, 2×2×2 k-mesh) to 33 s (60 atoms, 6 k-points) on 4 vCPUs (AMD EPYC), summing to 31 min.", "Our DFT code, r²SCAN DFPT permittivity and Born charges with their ground state (12 atoms, 72 k-points, 288-point k-mesh for the field's response in a reduced basis, 8×8×8 k-mesh for the sum of the electric susceptibility): 1.8 min on 16 vCPUs (AMD EPYC).", "phono3py and FourPhonon, phonon Boltzmann transport with three-phonon scattering and randomly sampled four-phonon processes, after a fit of force constants to given forces (12 atoms, 729 three-phonon q-points): 6.4 min on 16 vCPUs (Intel Xeon).", "Together these used 6.1 vCPU-hours."]}}